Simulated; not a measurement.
{"formula": "Sc4SeS4", "space_group": "C2/m", "property": "optical response and colour of a metal", "method": {"name": "r²SCAN", "program": "dft", "known_error": "In our tests on 21 metals, its reflectance near 633 nm missed the measured one by 4 percentage points in the median, but by 19 to 28 in copper, TiN and AuAl₂, and in an earlier test by 38 in VN."}, "notes": ["The spectrum is that of independent particles, without local fields or spin–orbit coupling. The free electrons' damping isn't calculated, but taken as 0.1 eV. The transitions between bands are smeared by 0.1 eV, and their lifetimes, which would smooth peaks and dips, are left out.", "A reflectance is a flat surface's at normal incidence, and the colour is that of its mirror reflection in daylight. They and ε are means over polarisations. The film is free-standing and has that mean ε, and the sunlight is AM1.5G. The sphere is far smaller than the wavelength, and a value for a range is a mean over photon energy. The dip is the lowest clear local minimum from 390 to 750 nm, and its place is only rough.", "The lowest plasmon is taken as the first energy at which ε₁ rises through zero with an ε₂ under 2, or under 5 if that zero is sharp. The strongest peak of energy loss can lie far higher. Over 8 eV ε₁ often grazes zero, so the plasmon can be many eV wide, and another zero could have counted. Its energy hasn't been tested against measurement."], "structure": {"cell": {"a": 12.435, "b": 3.709, "c": 9.168, "beta": 120.13}, "sites": [["Sc", "4i", 0.2099, 0, 0.3132], ["Sc", "4i", 0.3986, 0, 0.1137], ["Se", "2a", 0, 0, 0], ["S", "4i", 0.2037, 0, 0.8035], ["S", "4i", 0.3955, 0, 0.6059]], "relaxed_in": "r²SCAN", "starting_structure": "a calculated one from the Alexandria database"}, "values": {"unscreened_plasma_energy_of_free_electrons_eV": 3.42, "least_unscreened_plasma_energy_over_polarisations_eV": 3.03, "polarisation_of_plasmon_and_onset": "in the direction in which the crystal conducts best", "lowest_plasmon_eV": 19.2, "interband_onset_eV": null, "reflectance_percent": {"450 nm": 20, "550 nm": 11, "633 nm": 11, "650 nm": 11}, "permittivity_at_633_nm": {"ε1": 2.1, "ε2": 1.8}, "dip_in_reflectance": {"wavelength_nm": 590, "reflectance_percent": 10}, "interband_ε2": {"0.5 eV": 11, "0.75 eV": 6.7, "1 eV": 4.8, "1.25 eV": 3.6, "1.5 eV": 2.4, "2 eV": 1.5, "3 eV": 2.7, "5 eV": 6.9}, "colour_CIELAB": {"L*": 41, "a*": 5, "b*": -18, "C*": 19}, "sunlight_absorbed_by_an_opaque_piece_percent": 64, "daylight_through_a_10_nm_film_percent": 85, "width_of_hyperbolic_range_eV": 0.0, "absorption_of_a_small_sphere_in_water_um2_per_um3": {"400 to 700 nm": 6.7, "700 to 1350 nm": 24}, "mean_interband_ε2_from_800_to_2500_nm": 5.2}, "ground_state": {"method": "r²SCAN", "program": "dft", "energy_above_hull_meV_per_atom": 43, "magnetic_order": "none"}, "notes_on_the_results": {"notes": ["The free electrons' plasma energy is 3.42 eV (3.9 along b, 3.3 perpendicular to the bc plane and 3.0 along c). The plasmon is given for light polarised in the direction in which the crystal conducts best. That polarisation's ε₁ first rises through zero at 1.68 eV, but with an ε₂ of 2.3 that is too damped to count as a plasmon. With such a loss a zero counts only if its width is under a fifth of its energy, and this one's is 0.63 eV. The lowest zero that is sharp, or has little loss, is the plasmon at 19.20 eV.", "Up to 8 eV, the mean ε₂ of the transitions between bands has a local peak of 7.4 at 5.2 eV. For light polarised in the direction in which the crystal conducts best, the ε₂ of the transitions between bands is already over 1 at 0.3 eV, the lowest energy that is looked at, so no onset is given. A clear window, in which it stays under 1 just above the plasmon, is looked for only where the plasmon lies under 5 eV.", "At 633 nm, depending on the polarisation, the reflectance runs from 9 to 13%, a contrast of 4 points.", "Between 0.5 and 5 eV, a small sphere of it in water absorbs with its most prominent peak at 1.28 eV, where its cross-section for each volume is 41 μm² per μm³ and ε is −2.8 + 2.0i for the polarisation that absorbs most. The sphere's plasmon needs ε₁ near −3.5 and a small ε₂.", "From 1.47 eV to 1.70 eV, ε₁ is negative for one polarisation and positive for another, and that is the widest of several such stretches. But to count as hyperbolic it has to be larger in size than ε₂ in both, and no such range is 0.05 eV wide. Within that stretch it comes nearest at 1.56 eV, where ε is −1.0 + 2.3i along b and 0.82 + 1.8i at 54° from a."]}, "run_times": {"this_property": ["r²SCAN single point with independent-particle optics (9 atoms, 400 k-points, 73 empty bands): 11 min on 16 vCPUs (Intel Xeon)."]}}